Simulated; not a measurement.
{"formula": "Rb3AsCl6", "space_group": "P2_1/c", "property": "refractive index and optical absorption", "method": {"name": "r²SCAN+rVV10 by independent particles, moved to HSE06's gap, without excitons, local fields, phonons or spin–orbit coupling", "program": "dft", "known_error": "In our tests on 54 crystals with direct gaps over 1.2 eV, it missed the refractive index measured below the gap by 3% on average, while Abbe numbers were about a quarter too high, and absorption near the edge was often only half the measured."}, "notes": ["The onsets rest on HSE06's gap, which is too narrow in such halides, and leave out excitons, which lower a real edge and so take back part of that error. In our tests on five, that gap lay from 1.5 eV under the measured edge of absorption to 0.3 above it.", "Coordinates of k are in the reciprocal axes of the conventional cell.", "The remaining notes are on the crystal's structure and ground state.", "The gap of a halide in r²SCAN+rVV10 is typically 25 to 35% too narrow, by our tests."], "caution": "Some of these results are doubtful; see the notes after them.", "values": {"refractive_index_at_long_wavelengths": 1.81, "electronic_permittivity": 3.26, "refractive_index_at_589_nm": 1.86, "refractive_index_at_589_nm_by_polarisation": {"nearly perpendicular to the bc plane": 1.86, "at 3° from c": 1.86, "along b": 1.87}, "birefringence_at_long_wavelengths": 0.01, "birefringence_at_589_nm": 0.013, "abbe_number": 19, "onset_of_direct_absorption_at_1_per_μm_eV": 4.49, "onset_above_band_gap_eV": 0.05, "onset_of_direct_absorption_at_10_per_μm_eV": 4.58, "direct_absorption_at_589_nm_per_μm": 0, "efficiency_of_an_ideal_solar_cell_0.5_μm_thick_by_direct_absorption_percent": 0.0}, "structure": {"cell": {"a": 7.333, "b": 7.978, "c": 13.042, "beta": 124.62}, "sites": [["Rb", "2a", 0, 0, 0], ["Rb", "4e", 0.2828, 0.081, 0.7524], ["As", "2d", 0.5, 0, 0.5], ["Cl", "4e", 0.1734, 0.034, 0.2802], ["Cl", "4e", 0.2645, 0.6627, 0.0479], ["Cl", "4e", 0.4034, 0.2292, 0.0578]], "relaxed_in": "r²SCAN+rVV10", "starting_structure": "a calculated one from the Alexandria database"}, "ground_state": {"method": "r²SCAN+rVV10", "program": "dft", "energy_above_hull_meV_per_atom": 40, "magnetic_order": "none"}, "notes_on_the_results": {"notes": ["Every transition is moved up by 0.65 eV, which makes the least direct gap 4.49 eV, as in HSE06. The band gap in HSE06 is 4.44 eV, and without phonons nothing is absorbed between the two.", "The transition across r²SCAN+rVV10's least direct gap, at the zone-boundary point k = (0.5, 0, −1), is allowed: its Kane energy 2|p|²/m is 1.39 eV, as a mean over polarisations. Several states lie at each end, and the Kane energy is summed over those at one end.", "The polarisations' onsets lie close together: their spread, from where one reaches 1 per μm to where all do, is 0.03 eV.", "Up to 11 eV, the mean ε₂, smoothed by 0.1 eV, has peaks of 7.6 at 4.9 eV, 10 at 6.6 eV and 2.7 at 9.9 eV.", "Spin–orbit coupling, which is left out, narrows the band gap by 0.08 eV, and may move the onsets by as much.", "The remaining notes are on the crystal's structure and ground state.", "Learned potentials relaxed some other structures of this formula and put them higher, and DFT didn't calculate them, so one may still be lower."]}, "run_times": {"this_property": ["HSE06 single point with band energies (20 atoms, 8 k-points, bands at 6 k-points): 36 s on 16 vCPUs (Intel Xeon).", "r²SCAN+rVV10 single point with independent-particle optics (20 atoms, 36 k-points, 193 bands, k·p interpolation between the k-points): 48 s on 16 vCPUs (Intel Xeon).", "r²SCAN+rVV10 single point with independent-particle optics (20 atoms, 36 k-points, 1 k-point for the optics, 52 empty bands): 29 s on 16 vCPUs (Intel Xeon).", "Together these used 30 vCPU-minutes."]}}